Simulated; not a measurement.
{"formula": "AlF3", "space_group": "R-3c", "property": "a dopant's or impurity's charge states, levels and formation energy", "of": {"defect": "Se on F's site"}, "series": ["Guests on F's site in AlF3 (R-3c)", "Se on F's site in different crystals"], "results": {"r²SCAN": {"method": {"name": "r²SCAN supercell at one k-point, searched from several starting structures in PBEsol, corrected for its size, and set against HSE06's band edges, with the energies of the states that are stable or nearly so from a larger supercell of 152 atoms", "program": "VASP 6.6.1 for the supercells and the alignment of the band edges, and our DFT code for the host's permittivities, gap in HSE06 and competing phases, with our own scripts for the search, the relaxations and the size correction", "known_error": "As it's run here, 23 levels of single acceptors were 0.20 eV from measured ones on average, or 48% of their mean depth, and mostly too deep. It gave no value for 1 more, which may be the harder ones. The tests of the method as it's run here weren't blind: the calculation, and our rules for which values count, were refined after results on those cases had been seen, though nothing was fitted to them. With earlier builds and no larger supercell, a blind test missed our pass mark on 15 acceptors, whose depths were 0.20 eV from measured ones on average (75% of the mean depth), and mostly too large. Formation energies were checked only for 8 interstitial 3d metals in Si, and were 0.43 eV (16%) from measured ones on average, and mostly too low.", "formation_energies": "They are VASP's, all lowered by 0.07 eV, which is our DFT code's difference from it on single points at a charge of 0, each with its own elements. That is because VASP's PAW files here are lighter. At a charge of +5 the shifted energy still lies about 0.48 eV above our DFT code's."}, "values": {"host_band_gap_in_HSE06_eV": 10.52, "stable_charges": [5, 4, 3, 1, 0, -1], "transition_levels": [{"charges": "+5/+4", "above_valence_band_eV": 0.41, "below_conduction_band_eV": 10.11}, {"charges": "+4/+3", "above_valence_band_eV": 1.13, "below_conduction_band_eV": 9.38}, {"charges": "+3/+1", "above_valence_band_eV": 3.1, "below_conduction_band_eV": 7.42}, {"charges": "+1/0", "above_valence_band_eV": 4.3, "below_conduction_band_eV": 6.21}, {"charges": "0/-1", "above_valence_band_eV": 6.8, "below_conduction_band_eV": 3.72}], "formation_energy_with_fermi_level_at_valence_band_top_eV": {"+5": -8.5, "+4": -8.09, "+3": -6.96, "+2": -3.59, "+1": -0.77, "0": 3.54, "-1": 10.33}, "formation_energy_with_fermi_level_in_mid_gap_eV": 3.54, "growth_for_these_energies": {"favours_the_defect": "most", "chemical_potentials_from_elements_at_0_K_eV": {"Se": 0.0, "F": -4.33}, "in_equilibrium_with": ["elemental Se", "solid Al₂Se₃ from the Materials Project"]}, "unpaired_electrons": {"+5": 0, "+4": 1, "+3": 0, "+1": 0, "0": 1, "-1": 0}, "capture_of_a_carrier": {"charge_before": -1, "captures": "hole", "zero_phonon_line_eV": 6.8, "relaxation_energy_eV": 1.45, "mean_phonon_energy_meV": 67, "huang_rhys_factor": 21.8, "classical_barrier_to_nonradiative_capture_eV": 4.93, "emission_peak_if_radiative_eV": 5.35, "emission_width_at_300_K_eV": 0.79}}, "bader_charges": {"method": "Bader's partition of r²SCAN's density in our DFT code, on VASP's structures and spins, in units of e. They are usually much smaller than formal charges.", "by_the_cell's_charge": {"+5": {"guest": 2.52, "atom_that_it_replaces": -0.89, "nearest_neighbours": [{"element": "F", "count": 3, "mean_charge": -0.56, "in_the_perfect_crystal": -0.89}]}, "+4": {"guest": 1.93, "atom_that_it_replaces": -0.89, "nearest_neighbours": [{"element": "F", "count": 2, "mean_charge": -0.61, "in_the_perfect_crystal": -0.89}]}, "+3": {"guest": 1.29, "atom_that_it_replaces": -0.89, "nearest_neighbours": [{"element": "F", "count": 2, "mean_charge": -0.67, "in_the_perfect_crystal": -0.89}]}, "+1": {"guest": -0.08, "atom_that_it_replaces": -0.89, "nearest_neighbours": [{"element": "Al", "count": 2, "mean_charge": 2.63, "in_the_perfect_crystal": 2.66}, {"element": "F", "count": 2, "mean_charge": -0.8, "in_the_perfect_crystal": -0.89}]}, "0": {"guest": -0.72, "atom_that_it_replaces": -0.89, "nearest_neighbours": [{"element": "Al", "count": 2, "mean_charge": 2.62, "in_the_perfect_crystal": 2.66}, {"element": "F", "count": 6, "mean_charge": -0.89, "in_the_perfect_crystal": -0.89}]}, "−1": {"guest": -1.43, "atom_that_it_replaces": -0.89, "nearest_neighbours": [{"element": "Al", "count": 2, "mean_charge": 2.6, "in_the_perfect_crystal": 2.66}]}}}, "second_code": {"method": "Our DFT code repeated the stable states in r²SCAN as single points on VASP's structures and spins, with its own PAW files and its own energies of the elements. It then searched each for a lower electronic state, with the spin free and the atoms held. The structures, the band edges, any change in a larger supercell and any hydrogen-like estimate are taken from the first calculation, so those aren't checked.", "levels_above_valence_band": {"(+5/+4)": {"VASP_eV": 0.41, "dft_eV": 0.58, "difference_as_percent_of_the_gap": 1.6}, "(+4/+3)": {"VASP_eV": 1.13, "dft_eV": 1.21, "difference_as_percent_of_the_gap": 0.8}, "(+3/+1)": {"VASP_eV": 3.1, "dft_eV": 3.19, "difference_as_percent_of_the_gap": 0.8}, "(+1/0)": {"VASP_eV": 4.3, "dft_eV": 4.36, "difference_as_percent_of_the_gap": 0.5}, "(0/−1)": {"VASP_eV": 6.8, "dft_eV": 6.79, "difference_as_percent_of_the_gap": -0.1}}, "formation_energy_from_the_elements_in_mid_gap": {"VASP_eV": 7.94, "dft_eV": 7.87, "difference_as_percent": -0.9}, "search_by_charge": {"+5": "It found no state more than 0.05 eV lower.", "+4": "It found no state more than 0.05 eV lower.", "+3": "It found no state more than 0.05 eV lower.", "+1": "It found no state more than 0.05 eV lower.", "0": "It found no state more than 0.05 eV lower.", "−1": "It found no state more than 0.05 eV lower."}}, "g0w0": {"method": "Our DFT code ran G₀W₀ from r²SCAN, without spin–orbit coupling, on the host's own cell, with a k-mesh of 3×3×3, and on the defect's closed shells, with the supercell's 64 sites and one k-point. A closed shell's quasiparticle gives the level with the atoms held, and our own code corrects that for the cell's size, taking its charge as a point. VASP's energy of the relaxation that follows is added where an electron leaves, and subtracted where one arrives. A level that takes several electrons at once is the mean of its steps. These levels weren't converged in the cell's size or checked against measurements, and a d or f level can depend strongly on the functional from which G₀W₀ starts.", "host's_gap_eV": 13.68, "levels": {"(+5/+4)": {"r²SCAN's_level_as_percent_of_HSE06's_gap": 4, "G₀W₀'s_level_above_its_valence_band_eV": 2.03, "as_percent_of_its_gap": 15, "steps": [{"from_charge": 5, "to_charge": 4, "G₀W₀'s_level_with_the_atoms_held_eV": 5.28, "r²SCAN's_relaxation_energy_eV": 2.63, "change_in_a_larger_supercell_eV": -0.62}]}, "(+4/+3)": {"r²SCAN's_level_as_percent_of_HSE06's_gap": 11, "G₀W₀'s_level_above_its_valence_band_eV": 2.74, "as_percent_of_its_gap": 20, "steps": [{"from_charge": 3, "to_charge": 4, "G₀W₀'s_level_with_the_atoms_held_eV": 1.41, "r²SCAN's_relaxation_energy_eV": 1.48, "change_in_a_larger_supercell_eV": -0.15}]}, "(+3/+1)": {"r²SCAN's_level_as_percent_of_HSE06's_gap": 29, "G₀W₀'s_level_above_its_valence_band_eV": 4.85, "as_percent_of_its_gap": 35, "steps": [{"from_charge": 3, "to_charge": 2, "G₀W₀'s_level_with_the_atoms_held_eV": 8.93, "r²SCAN's_relaxation_energy_eV": 3.82, "change_in_a_larger_supercell_eV": 0.07}, {"from_charge": 1, "to_charge": 2, "G₀W₀'s_level_with_the_atoms_held_eV": 2.72, "r²SCAN's_relaxation_energy_eV": 1.92, "change_in_a_larger_supercell_eV": -0.12}]}, "(+1/0)": {"r²SCAN's_level_as_percent_of_HSE06's_gap": 41, "G₀W₀'s_level_above_its_valence_band_eV": 6.09, "as_percent_of_its_gap": 45, "steps": [{"from_charge": 1, "to_charge": 0, "G₀W₀'s_level_with_the_atoms_held_eV": 8.83, "r²SCAN's_relaxation_energy_eV": 2.63, "change_in_a_larger_supercell_eV": -0.11}]}, "(0/−1)": {"r²SCAN's_level_as_percent_of_HSE06's_gap": 65, "G₀W₀'s_level_above_its_valence_band_eV": 8.82, "as_percent_of_its_gap": 64, "steps": [{"from_charge": -1, "to_charge": 0, "G₀W₀'s_level_with_the_atoms_held_eV": 7.39, "r²SCAN's_relaxation_energy_eV": 1.45, "change_in_a_larger_supercell_eV": -0.02}]}}}}, "HSE06": {"method": {"name": "HSE06 supercell at one k-point, with the atoms relaxed from where r²SCAN left them after a search in PBEsol, and also from where the other hybrid did, and corrected for its size, with r²SCAN's changes of energy in a larger supercell of 152 atoms", "program": "Our DFT code, after the semilocal runs in VASP 6.6.1, with our own scripts for the search, the relaxations and the size correction", "known_error": "As it's run here, 22 levels of single acceptors were 0.12 eV from measured ones on average, or 29% of their mean depth. It gave no value for 2 more, which may be the harder ones. The tests of the method as it's run here weren't blind: the calculation, and our rules for which values count, were refined after results on those cases had been seen, though nothing was fitted to them."}, "values": {"host_band_gap_eV": 10.54, "stable_charges": [5, 4, 3, 1, 0, -1], "transition_levels": [{"charges": "+5/+4", "above_valence_band_eV": 0.68, "below_conduction_band_eV": 9.87}, {"charges": "+4/+3", "above_valence_band_eV": 1.16, "below_conduction_band_eV": 9.39}, {"charges": "+3/+1", "above_valence_band_eV": 3.18, "below_conduction_band_eV": 7.36}, {"charges": "+1/0", "above_valence_band_eV": 4.4, "below_conduction_band_eV": 6.15}, {"charges": "0/-1", "above_valence_band_eV": 6.73, "below_conduction_band_eV": 3.81}], "capture_of_a_carrier": {"charge_before": -1, "captures": "hole", "zero_phonon_line_eV": 6.73, "relaxation_energy_eV": 1.51, "mean_phonon_energy_meV": 67, "huang_rhys_factor": 22.4, "classical_barrier_to_nonradiative_capture_eV": 4.52, "emission_peak_if_radiative_eV": 5.22, "emission_width_at_300_K_eV": 0.81}}}, "DD-RSH-CAM": {"method": {"name": "DD-RSH-CAM supercell at one k-point, with the atoms relaxed from where r²SCAN left them after a search in PBEsol, and also from where the other hybrid did, and corrected for its size, with r²SCAN's changes of energy in a larger supercell of 152 atoms", "program": "Our DFT code, after the semilocal runs in VASP 6.6.1, with our own scripts for the search, the relaxations and the size correction", "known_error": "As it's run here, 20 levels of single acceptors were 0.53 eV from measured ones on average, or 122% of their mean depth, and mostly too deep. We count that as a miss. It gave no value for 4 more, which may be the harder ones. The tests of the method as it's run here weren't blind: the calculation, and our rules for which values count, were refined after results on those cases had been seen, though nothing was fitted to them."}, "values": {"host_band_gap_eV": 15.53, "stable_charges": [5, 4, 3, 1, 0, -1], "transition_levels": [{"charges": "+5/+4", "above_valence_band_eV": 3.79, "below_conduction_band_eV": 11.73}, {"charges": "+4/+3", "above_valence_band_eV": 4.15, "below_conduction_band_eV": 11.38}, {"charges": "+3/+1", "above_valence_band_eV": 6.35, "below_conduction_band_eV": 9.18}, {"charges": "+1/0", "above_valence_band_eV": 7.43, "below_conduction_band_eV": 8.1}, {"charges": "0/-1", "above_valence_band_eV": 10.06, "below_conduction_band_eV": 5.46}], "capture_of_a_carrier": {"charge_before": -1, "captures": "hole", "zero_phonon_line_eV": 10.06, "relaxation_energy_eV": 1.52, "mean_phonon_energy_meV": 71, "huang_rhys_factor": 21.5, "classical_barrier_to_nonradiative_capture_eV": 11.98, "emission_peak_if_radiative_eV": 8.54, "emission_width_at_300_K_eV": 0.82}}}}, "agreement": "The functionals r²SCAN, HSE06 and DD-RSH-CAM agree that this defect can turn positive (a donor level) or negative (an acceptor level), and that it is stable at a charge of +5, +4, +3, +1, 0 and −1. A level counts here however deep it is, and needn't dope the crystal. Of the levels that can be compared, (+5/+4) differs most: r²SCAN, HSE06 and DD-RSH-CAM put it 4%, 6% and 24% of the way up their gaps, and differ by 20% of the gap. These results aren't independent: the hybrids start from r²SCAN's structures and spins, or from each other's, and try no other charge, and r²SCAN takes HSE06's band edges.", "formation_energy_from_the_elements_in_mid_gap": {"about": "The guest comes from its element at 0 K, and any atom that it replaces returns to its own, so no compound limits their chemical potentials. The Fermi level is in the middle of HSE06's gap, and each method has its own lowest charge there. The elements have r²SCAN's structures and magnetic orders in each method, but for weak moments and moves worth under 0.05 eV, and any change that r²SCAN found in a larger supercell is added in each. Unless it's noted otherwise, the r²SCAN and rev-vdW-DF2 values are VASP's, shifted by our DFT code's difference from it on single points in r²SCAN. The HSE06 value comes from the same code and supercells as its levels, with no dispersion forces. The rev-vdW-DF2 value comes from single points in VASP on r²SCAN's structures and spins, at each charge within 0.5 eV of the lowest in r²SCAN. HSE06's and rev-vdW-DF2's formation energies haven't been checked against measurements.", "r²SCAN": {"program": "VASP, shifted towards our DFT code", "charge": 0, "energy_eV": 7.87}, "HSE06": {"program": "our DFT code", "charge": 0, "energy_eV": 7.85, "by_charge_with_fermi_level_at_valence_band_top_eV": {"+5": -4.75, "+4": -4.07, "+3": -2.91, "+1": 3.45, "0": 7.85, "−1": 14.58}}, "rev-vdW-DF2": {"program": "VASP, shifted towards our DFT code", "charge": 0, "energy_eV": 7.68}, "agreement": {"on_the_sign": "they agree", "spread_eV": 0.19, "spread_as_percent_of_the_mean_size": 2}}, "explaining_quantities": {"about": "These are for the first supercell, and the charges that came out stable, except those whose energy is only an estimate. Each functional relaxes from the last one's structure, and stops once it's predicted to gain under 8 meV more (16 in r²SCAN, after its first step), so distances may be a few hundredths of an Å off its own minimum, or still the last one's. One k-point can split bonds that should be equal, by as much as 6% for a soft centre in a narrow gap, and so a splitting of that size doesn't show a real distortion. A guest's move off its site may be false too. Orbitals are Kohn–Sham ones at the supercell's one k-point, which misses the band edges, and count from that functional's own valence-band top with no correction for the cell's charge, so they aren't transition levels. The nearest atoms needn't all be bonded.", "host_band_edges_on_r²SCAN's_structure_with_the_mean_potentials_aligned": {"r²SCAN": {"valence_band_top_eV": 0.0, "conduction_band_bottom_eV": 9.08}, "HSE06": {"valence_band_top_eV": -1.18, "conduction_band_bottom_eV": 9.34}}, "host_static_permittivity_in_r²SCAN_principal_values": [4.7, 4.7, 5.0], "r²SCAN": {"moments_and_shares": "within VASP's atomic spheres", "nearest_atoms_of_the_replaced_atom_Å": {"Al": [1.8, 1.8]}, "by_charge": {"+5": {"nearest_atoms_Å": {"F": [1.69, 1.7, 1.71]}, "guest_off_its_site_Å": 0.97, "largest_move_of_a_host_atom_Å": 2.85, "the_cell's_moment_μB": 0, "highest_filled_orbital": {"eV": 0.54, "percent_on_the_guest": 0}, "lowest_empty_orbital": {"eV": 4.39, "percent_on_the_guest": 60}}, "+4": {"nearest_atoms_Å": {"F": [1.75, 1.76]}, "guest_off_its_site_Å": 1.5, "largest_move_of_a_host_atom_Å": 2.08, "the_cell's_moment_μB": 1, "moment_on_the_guest_μB": 0.54, "highest_filled_orbital": {"eV": 0.84, "percent_on_the_guest": 58}, "lowest_empty_orbital": {"eV": 2.71, "percent_on_the_guest": 71}}, "+3": {"nearest_atoms_Å": {"F": [1.81, 1.83, 2.25]}, "guest_off_its_site_Å": 1.5, "largest_move_of_a_host_atom_Å": 2.01, "the_cell's_moment_μB": 0, "highest_filled_orbital": {"eV": 2.89, "percent_on_the_guest": 73}, "lowest_empty_orbital": {"eV": 6.39, "percent_on_the_guest": 60}}, "+1": {"nearest_atoms_Å": {"F": [2.13, 2.32], "Al": [2.45, 2.46]}, "guest_off_its_site_Å": 1.02, "largest_move_of_a_host_atom_Å": 0.43, "the_cell's_moment_μB": 0, "highest_filled_orbital": {"eV": 2.42, "percent_on_the_guest": 71}, "lowest_empty_orbital": {"eV": 4.81, "percent_on_the_guest": 68}}, "0": {"nearest_atoms_Å": {"Al": [2.3, 2.31], "F": [2.66, 2.67, 2.7, 2.71, 2.74, 2.75]}, "guest_off_its_site_Å": 0.8, "largest_move_of_a_host_atom_Å": 0.37, "the_cell's_moment_μB": 1, "moment_on_the_guest_μB": 0.56, "highest_filled_orbital": {"eV": 3.37, "percent_on_the_guest": 76}, "lowest_empty_orbital": {"eV": 5.4, "percent_on_the_guest": 79}}, "-1": {"nearest_atoms_Å": {"Al": [2.23, 2.23], "F": [2.75, 2.76]}, "guest_off_its_site_Å": 0.81, "largest_move_of_a_host_atom_Å": 0.42, "the_cell's_moment_μB": 0, "highest_filled_orbital": {"eV": 5.31, "percent_on_the_guest": 79}, "lowest_empty_orbital": {"eV": 9.83, "percent_on_the_guest": 2}}}}, "HSE06": {"moments_and_shares": "Hirshfeld's and Voronoi's, in our DFT code", "nearest_atoms_of_the_replaced_atom_Å": {"Al": [1.8, 1.8]}, "by_charge": {"+5": {"nearest_atoms_Å": {"F": [1.66, 1.67, 1.67]}, "guest_off_its_site_Å": 0.96, "largest_move_of_a_host_atom_Å": 2.86, "the_cell's_moment_μB": 0, "highest_filled_orbital": {"eV": 0.53, "percent_on_the_guest": 0}, "lowest_empty_orbital": {"eV": 6.47, "percent_on_the_guest": 55}}, "+4": {"nearest_atoms_Å": {"F": [1.72, 1.73]}, "guest_off_its_site_Å": 1.51, "largest_move_of_a_host_atom_Å": 2.09, "the_cell's_moment_μB": 1, "moment_on_the_guest_μB": 0.72, "highest_filled_orbital": {"eV": 1.39, "percent_on_the_guest": 60}, "lowest_empty_orbital": {"eV": 4.41, "percent_on_the_guest": 67}}, "+3": {"nearest_atoms_Å": {"F": [1.8, 1.82]}, "guest_off_its_site_Å": 1.52, "largest_move_of_a_host_atom_Å": 2.03, "the_cell's_moment_μB": 0, "highest_filled_orbital": {"eV": 3.42, "percent_on_the_guest": 69}, "lowest_empty_orbital": {"eV": 8.18, "percent_on_the_guest": 54}}, "+1": {"nearest_atoms_Å": {"F": [2.08, 2.3], "Al": [2.45, 2.45]}, "guest_off_its_site_Å": 1.04, "largest_move_of_a_host_atom_Å": 0.48, "the_cell's_moment_μB": 0, "highest_filled_orbital": {"eV": 3.0, "percent_on_the_guest": 66}, "lowest_empty_orbital": {"eV": 6.73, "percent_on_the_guest": 60}}, "0": {"nearest_atoms_Å": {"Al": [2.3, 2.31], "F": [2.65, 2.65, 2.69, 2.7, 2.74, 2.74]}, "guest_off_its_site_Å": 0.84, "largest_move_of_a_host_atom_Å": 0.36, "the_cell's_moment_μB": 1, "moment_on_the_guest_μB": 0.75, "highest_filled_orbital": {"eV": 3.91, "percent_on_the_guest": 69}, "lowest_empty_orbital": {"eV": 6.93, "percent_on_the_guest": 68}}, "-1": {"nearest_atoms_Å": {"Al": [2.24, 2.24], "F": [2.74, 2.74]}, "guest_off_its_site_Å": 0.86, "largest_move_of_a_host_atom_Å": 0.42, "the_cell's_moment_μB": 0, "highest_filled_orbital": {"eV": 5.85, "percent_on_the_guest": 69}, "lowest_empty_orbital": {"eV": 11.26, "percent_on_the_guest": 1}}}}, "DD-RSH-CAM": {"moments_and_shares": "Hirshfeld's and Voronoi's, in our DFT code", "nearest_atoms_of_the_replaced_atom_Å": {"Al": [1.77, 1.77]}, "by_charge": {"+5": {"nearest_atoms_Å": {"F": [1.61, 1.62, 1.62]}, "guest_off_its_site_Å": 0.92, "largest_move_of_a_host_atom_Å": 2.89, "the_cell's_moment_μB": 0, "highest_filled_orbital": {"eV": 0.54, "percent_on_the_guest": 0}, "lowest_empty_orbital": {"eV": 11.78, "percent_on_the_guest": 56}}, "+4": {"nearest_atoms_Å": {"F": [1.66, 1.66]}, "guest_off_its_site_Å": 1.49, "largest_move_of_a_host_atom_Å": 2.16, "the_cell's_moment_μB": 1, "moment_on_the_guest_μB": 0.76, "highest_filled_orbital": {"eV": 2.09, "percent_on_the_guest": 67}, "lowest_empty_orbital": {"eV": 9.1, "percent_on_the_guest": 70}}, "+3": {"nearest_atoms_Å": {"F": [1.74, 1.75]}, "guest_off_its_site_Å": 1.5, "largest_move_of_a_host_atom_Å": 2.08, "the_cell's_moment_μB": 0, "highest_filled_orbital": {"eV": 4.75, "percent_on_the_guest": 72}, "lowest_empty_orbital": {"eV": 13.35, "percent_on_the_guest": 56}}, "+1": {"nearest_atoms_Å": {"F": [1.9], "Al": [2.45]}, "guest_off_its_site_Å": 1.17, "largest_move_of_a_host_atom_Å": 0.6, "the_cell's_moment_μB": 0, "highest_filled_orbital": {"eV": 4.43, "percent_on_the_guest": 70}, "lowest_empty_orbital": {"eV": 12.1, "percent_on_the_guest": 59}}, "0": {"nearest_atoms_Å": {"Al": [2.31, 2.31], "F": [2.67, 2.67, 2.67, 2.68, 2.68, 2.69]}, "guest_off_its_site_Å": 0.95, "largest_move_of_a_host_atom_Å": 0.41, "the_cell's_moment_μB": 1, "moment_on_the_guest_μB": 0.78, "highest_filled_orbital": {"eV": 5.35, "percent_on_the_guest": 71}, "lowest_empty_orbital": {"eV": 11.87, "percent_on_the_guest": 69}}, "-1": {"nearest_atoms_Å": {"Al": [2.24, 2.24], "F": [2.73, 2.74, 2.76, 2.76]}, "guest_off_its_site_Å": 0.96, "largest_move_of_a_host_atom_Å": 0.46, "the_cell's_moment_μB": 0, "highest_filled_orbital": {"eV": 7.58, "percent_on_the_guest": 71}, "lowest_empty_orbital": {"eV": 16.25, "percent_on_the_guest": 1}}}}}, "structure": {"host": {"relaxed_in": "r²SCAN", "relaxed_by": "our DFT code", "cell": {"a": 4.884, "c": 12.484}, "sites": [["Al", "6b", 0, 0, 0], ["F", "18e", 0.4135, 0, 0.25]], "starting_structure": "a measured one from the Crystallography Open Database"}, "defect_in_r²SCAN": {"supercell_vectors_Å": [[-4.884, -8.459, 0.0], [-9.768, 0.0, 0.0], [-4.884, -2.82, -8.323]], "the_16_nearest_atoms_from_the_guest_by_charge_Å": {"+5": [["F", 0.86, 0.77, -1.23], ["F", 1.37, -0.9, 0.42], ["F", -0.92, -0.91, -1.11], ["F", -1.59, 1.62, -1.07], ["F", -0.55, -2.42, 0.88], ["F", 1.66, 2.17, 0.84], ["F", 0.85, -2.62, -1.27], ["Al", 0.41, 2.27, 2.15], ["F", -0.63, 2.99, 0.88], ["F", 1.22, 0.85, 2.81], ["F", -1.58, -0.82, 2.69], ["F", -3.09, -1.32, 0.74], ["Al", -2.31, 0.61, -2.48], ["F", -0.74, 0.8, -3.26], ["F", -1.08, 1.68, 2.87], ["Al", -2.18, -2.35, 1.91]], "+4": [["F", 1.53, -0.42, -0.74], ["F", -0.82, -1.39, -0.71], ["F", -1.87, -0.18, 1.2], ["F", 1.1, 1.61, 1.17], ["F", 1.12, -1.87, 1.25], ["F", -1.24, 2.28, 1.26], ["Al", 0.18, 3.03, 0.41], ["Al", -2.56, -1.72, 0.36], ["Al", 2.72, -1.69, 0.38], ["F", -1.36, 0.11, -2.94], ["F", 2.98, -0.18, 1.38], ["F", -1.38, -2.64, 1.39], ["F", 1.07, 1.02, -2.96], ["F", 1.45, 2.97, -0.81], ["F", 0.65, -1.54, -2.97], ["F", -3.31, -0.57, -0.77]], "+3": [["F", 1.54, -0.51, -0.81], ["F", -0.93, -1.34, -0.84], ["F", 1.13, 1.59, 1.11], ["F", -2.0, -0.21, 1.09], ["F", 1.22, -2.11, 1.17], ["F", -1.29, 2.23, 1.19], ["Al", 0.14, 2.84, 0.22], ["Al", -2.49, -1.75, 0.17], ["Al", 2.66, -1.74, 0.2], ["F", 2.98, -0.26, 1.27], ["F", -1.36, -2.72, 1.25], ["F", 1.46, 2.88, -0.95], ["F", -1.4, 0.03, -3.08], ["F", 1.07, 0.93, -3.07], ["F", -0.99, 0.81, 3.23], ["Al", -2.42, 1.15, 2.22]], "+1": [["F", -0.34, -1.17, 1.74], ["F", -0.41, 1.29, -1.89], ["Al", 1.44, -1.56, -1.2], ["Al", 1.45, 1.64, 1.13], ["F", 0.08, 1.36, 2.34], ["F", 0.09, -1.25, -2.4], ["F", 0.41, -2.7, -0.18], ["F", 0.42, 2.74, 0.07], ["F", -2.07, -1.86, -0.02], ["F", -2.08, 1.93, -0.06], ["F", -2.33, 0.44, 2.0], ["F", -2.35, -0.37, -2.09], ["F", 2.43, 0.4, 2.0], ["F", 2.42, -0.31, -2.06], ["Al", -1.01, -2.9, 0.94], ["F", 2.76, -1.7, 0.0]], "0": [["Al", 1.22, 1.58, 1.15], ["Al", 1.22, -1.59, -1.15], ["F", -0.76, 1.43, -2.12], ["F", -0.76, -1.44, 2.11], ["F", -0.15, 1.28, 2.38], ["F", -0.15, -1.29, -2.38], ["F", 0.22, 2.73, 0.07], ["F", 0.22, -2.74, -0.07], ["F", -2.26, 1.85, -0.03], ["F", -2.26, -1.87, 0.02], ["F", 2.23, 0.37, 2.06], ["F", 2.23, -0.38, -2.06], ["F", 2.61, 1.75, 0.0], ["F", 2.61, -1.76, 0.0], ["Al", -1.21, 2.87, -1.05], ["Al", -1.21, -2.89, 1.05]], "-1": [["Al", 1.19, -1.53, -1.1], ["Al", 1.19, 1.53, 1.1], ["F", -0.17, -1.34, -2.4], ["F", -0.16, 1.34, 2.41], ["F", 0.25, -2.81, -0.06], ["F", 0.25, 2.81, 0.07], ["F", -0.81, 1.54, -2.25], ["F", -0.81, -1.54, 2.26], ["F", -2.26, 1.87, -0.02], ["F", -2.27, -1.87, 0.03], ["F", 2.25, -0.39, -2.08], ["F", 2.25, 0.39, 2.08], ["F", 2.64, -1.76, -0.01], ["F", 2.64, 1.76, 0.01], ["Al", -1.18, -2.85, 1.05], ["Al", -1.17, 2.86, -1.05]]}}}, "notes": {"on all the methods": ["Charges from +7 to −1 were calculated, in a supercell of 64 atoms whose images lie 9.8 Å apart. There, at one mean-value k-point, away from Γ, VASP relaxed 115 defect structures with PBEsol, and then, with r²SCAN, the best at each charge that the defect held. A relaxation stops, often at its first step in the second functional, once it is predicted to gain under 4 meV more in the first or 8 meV in the second (16 after its first step), and that gain is counted. One that runs out of steps may have up to 50 meV left. The size correction (after Kumagai and Oba) uses a static permittivity of 4.7 to 5.0 by axis. Of the structures in PBEsol, 48 began from random distortions, at charges of +5, +4, +2, +1, 0 and −1. Where PBEsol left other forms near the best there, the lowest few were relaxed in r²SCAN too. Last, twelve in PBEsol began from the best structure of a nearby charge, which led to a lower state at a charge of +3. That stage, with its finds carried to nearby charges, lowered the first supercell's own state by 0.78 eV at +3. Since the first supercell's size can decide between close structures, three more of them, at charges of +4 and +3, were relaxed in r²SCAN in a larger one too. So was one that came of relaxing a winner's structure at a nearby charge in the first supercell, at a charge of +3. For the charge +4 such a structure lies 0.23 eV (2% of HSE06's gap) below the earlier choice there, and 0.29 eV above it in the first supercell. It takes that one's place in both cells. For the charge +3 such a structure lies 1.01 eV (10% of HSE06's gap) below the earlier choice there, and 0.65 eV below it in the first supercell. It began from a structure that had won at +4, and takes the earlier one's place in both cells. A structure that was replaced didn't go on to the hybrids, in which it could be the lower. Its best at +6 was so far from stable in PBEsol that it was taken no further.", "Only the nearest neighbours are listed, so longer bonds may be left out.", "Every value leaves out spin–orbit coupling, which in r²SCAN hardly changes the host's gap.", "The host was relaxed with its symmetry kept. On a coarser k-mesh that both codes took, VASP's gap with the supercell's PAW files differs from our DFT code's in HSE06 by −0.041 eV (−0.4%), and in DD-RSH-CAM by −0.172 eV (−1.1%). The conduction-band bottom is set by our DFT code's gap, so depths below it from VASP's cells would change by as much against VASP's own.", "DD-RSH-CAM's share of exact exchange comes from the electronic permittivity in r²SCAN, and wasn't made self-consistent. Fitted to the screening in the random-phase approximation on r²SCAN's bands, its inverse range is 1.55 Å⁻¹.", "The search can still miss a lower structure. In 91 settled defects of a random sample, twelve further random starting structures at each charge that they held lowered the least energy at some Fermi level by over 0.1 eV in 11, in r²SCAN's first supercell. The median of those falls was 0.4 eV (17% of the gap), and the largest 1.9 eV. Counting unstable charges too, 27 of 424 states fell by over 0.1 eV. This record's values include no such further random structures.", "To scale any error here, 0.1 eV is 0.95% of this crystal's gap in HSE06. The tests and other runs of ours that the methods' notes cite mostly used earlier builds of the programs."], "on r²SCAN": ["Aligned by the mean electrostatic potential, HSE06's valence-band top lies 1.18 eV below r²SCAN's, and its conduction-band bottom 0.26 eV above r²SCAN's, whose gap is 9.08 eV with the supercell's settings. Unless it is said below, a deep level stays put while those edges move, so its depth changes by that edge's shift.", "With r²SCAN, VASP also relaxed the states that are stable or nearly so in a larger supercell, of 152 atoms whose images lie 12.5 Å apart, and corrected them likewise. That changed their energies by +0.84 eV at +5, +0.22 eV at +4, +0.06 eV at +3, +0.13 eV at +2, +0.01 eV at +1, −0.10 eV at 0 and −0.12 eV at −1. The results include those changes, while the structures and the relaxation that follows a capture are the first cell's. Any other charge takes the change of the nearest one that was repeated, or of that one's earlier structure where the larger cell chose another. Counting from the valence-band top, and with the structures that the larger cell chose, the first cell alone gave (+5/+4) at 1.03 eV; (+4/+3) at 1.29 eV; (+3/+1) at 3.12 eV; (+1/0) at 4.41 eV; (0/−1) at 6.82 eV. A still larger cell might move (+5/+4), (+4/+3), (+1/0) and the formation energy by up to as much again, either way.", "The level (+3/+1) takes more than one electron at once (negative U), and there the charge +2 lies 0.28 eV higher.", "At a charge of −1, it has 2 Al at 2.23 Å, where F had 2 Al at 1.80 Å, and lies 0.8 Å off the site. At a charge of 0, with one unpaired electron and 79% of the atoms' spin on one Se, it has 2 Al at 2.31 Å and 6 F at 2.66 to 2.75 Å, where F had 2 Al at 1.80 Å and 4 F at 2.55 Å, and lies 0.8 Å off the site. At a charge of +1, it has 2 F at 2.13 to 2.32 Å and 2 Al at 2.45 Å, where F had 2 Al at 1.80 Å, and lies 1.0 Å off the site. At a charge of +3, it has 2 F at 1.82 Å, where F had 2 Al at 1.80 Å (of which 2 Al are now 2.86 to 3.96 Å away), and lies 1.5 Å off the site, and one Al atom has moved 2.0 Å away from the defect's site. At a charge of +4, with one unpaired electron and 73% of the atoms' spin on one Se, it has 2 F at 1.75 Å, where F had 2 Al at 1.80 Å (of which 2 Al are now 3.06 to 3.88 Å away), and lies 1.5 Å off the site, and one Al atom has moved 2.1 Å away from the defect's site.", "At a charge of −1 the defect can capture a hole from the valence-band top, which frees 6.80 eV. The atoms then move, by 1.7 amu^½ Å in mass-weighted distance, and give 1.45 eV to phonons, so the emission peaks at 5.35 eV. Of that relaxation, 0.67 eV is the correction for the cell's size, mostly for the ions' polarisation beyond it. The motion and its forces are only those within the cell. By the forces that set off that motion, the phonons' mean energy is 67 meV, and so the Huang–Rhys factor is 22. That makes the band 0.73 eV wide at half its height in the cold, and 0.79 eV at 300 K. The two states' parabolas cross 4.9 eV up, which is the classical barrier to capture without light. Any error in HSE06's gap passes into these energies. Stiff modes rule the phonons' mean energy, so the Huang–Rhys factor is a lower bound. The hole is taken from its band's edge, though by this method it first traps itself in this crystal, by 1.62 eV, which would lower the zero-phonon line by as much. In our tests of an earlier version of this method in GaN, emission peaks were 0.15 to 0.9 eV too low, or 4 to 26% of its gap.", "At a charge of +7 and +5 at least one starting structure didn't settle, or moved atoms too far out for this cell, and is left out. At a charge of +5 the correction for the cell's size is 9.2 eV. It takes the charge as a point, and hasn't been tested here at so high a charge, so what rests on that state is less sure than usual.", "F₂ is taken as no richer than at 1000 K and 1 bar, and all else is at 0 K. With the Fermi level less than 2.32 eV above the valence-band top, or less than 0.18 eV below the conduction-band bottom, its energy is below zero, so it would form until it had pushed the Fermi level back.", "The size correction reaches 9.2 eV in the first supercell, so the energy at a charge of +5, +4, +3 and +2 is less sure. The level (+5/+4) lies inside r²SCAN's own valence band, and would leave the gap if it moved with that edge to HSE06's. The level (+4/+3) lies inside r²SCAN's own valence band, and would leave the gap if it moved with that edge to HSE06's. By this method, the last hole at a charge of +5 and +4 is bound hardly more deeply, if at all, than one that traps itself in the perfect crystal, which gains 1.62 eV with its self-interaction avoided. So it may belong or pass to the host, and those charges may not be stable. Its structure at a charge of +5 isn't described here, and may differ by bonds that are broken or made. HSE06 often makes so wide a gap too narrow, by a few tenths of an eV or, in the widest, by over 2 eV, so levels may lie further from one edge or both than is given, and one just inside the true gap may be missed. The edges' error also passes into the formation energies of charged states, and of those with a shallow or localised carrier.", "The chemical potentials rest on energies at 0 K in r²SCAN, by our DFT code, of the elements, the host and any competing phases, each relaxed within its symmetry and searched for lower magnetic states in small cells. Those phases were picked from lists of known and predicted crystals by earlier calculations and learned potentials' estimates, so one may have been missed. Unmeasured cells that seem to be only the host with a little of the guest weren't counted."], "on HSE06": ["Our DFT code then relaxed the perfect cell and ten of the defect's structures in HSE06, on the same lattice. The perfect cell's atoms moved by up to 0.01 Å, which gained 0.02 eV, and the defect's structures were given the same moves beforehand. The valence-band top and the gap of 10.54 eV are HSE06's by our DFT code for the crystal's own cell, whose atoms were relaxed likewise, but on a k-mesh and with its symmetry kept. That widened the gap by 0.03 eV.", "At each structure's end our DFT code searched for a lower electronic state, with the net spin free. The atoms were held in that search, so it can miss a state that is lower only once they have moved. For the states that count it found none more than 0.03 eV lower.", "At a charge of +5 the defect was also relaxed from the structure and spin that it has in DD-RSH-CAM, which gave no clearly lower state that it holds tightly. At a charge of +2 the defect was also relaxed from the structure and spin that it has in DD-RSH-CAM, which gave no clearly lower state that it holds tightly. At a charge of +1 the defect was also relaxed from the structure and spin that it has in DD-RSH-CAM, which gave no clearly lower state that it holds tightly.", "With r²SCAN, VASP also relaxed the states that are stable or nearly so in a larger supercell, of 152 atoms whose images lie 12.5 Å apart, and corrected them likewise. That changed their energies by +0.84 eV at +5, +0.22 eV at +4, +0.06 eV at +3, +0.13 eV at +2, +0.01 eV at +1, −0.10 eV at 0 and −0.12 eV at −1. HSE06 wasn't run in that cell, and its energies at those charges are given the same changes. A still larger cell might move a level by up to as much again, either way. Any other charge takes the change of the nearest one that was repeated, or of that one's earlier structure where the larger cell chose another.", "As the Fermi level rises through the gap, the defect's charge goes from +5 to +4, then +3, then +1, then 0, then −1. (+5/+4) lies 0.68 eV above the valence-band top and 9.87 eV below the conduction-band bottom. (+4/+3) lies 1.16 eV above the valence-band top and 9.39 eV below the conduction-band bottom. (+3/+1) lies 3.18 eV above the valence-band top and 7.36 eV below the conduction-band bottom. It takes more than one electron at once (negative U), and there the charge +2 lies 0.39 eV higher. (+1/0) lies 4.40 eV above the valence-band top and 6.15 eV below the conduction-band bottom. (0/−1) lies 6.73 eV above the valence-band top and 3.81 eV below the conduction-band bottom.", "Counting from the valence-band top, the study from r²SCAN's energies, in HSE06's gap of 10.52 eV on r²SCAN's structure, has (+5/+4) at 0.41 eV; (+4/+3) at 1.13 eV; (+3/+1) at 3.10 eV; (+1/0) at 4.30 eV; (0/−1) at 6.80 eV.", "At a charge of −1, it has 2 Al at 2.24 Å, where F had 2 Al at 1.80 Å, and lies 0.9 Å off the site. At a charge of 0, with one unpaired electron and 75% of the atoms' spin on one Se, it has 2 Al at 2.31 Å and 6 F at 2.65 to 2.74 Å, where F had 2 Al at 1.80 Å and 4 F at 2.55 Å, and lies 0.8 Å off the site. At a charge of +1, it has 2 F at 2.08 to 2.30 Å and 2 Al at 2.45 Å, where F had 2 Al at 1.80 Å, and lies 1.0 Å off the site. At a charge of +3, it has 2 F at 1.80 to 1.82 Å, where F had 2 Al at 1.80 Å (of which 2 Al are now 2.87 to 3.97 Å away), and lies 1.5 Å off the site, and one Al atom has moved 2.0 Å away from the defect's site. At a charge of +4, with one unpaired electron and 73% of the atoms' spin on one Se, it has 2 F at 1.72 Å, where F had 2 Al at 1.80 Å (of which 2 Al are now 3.07 to 3.89 Å away), and lies 1.5 Å off the site, and one Al atom has moved 2.1 Å away from the defect's site.", "The defect's own relaxation in HSE06 gained 0.06 eV at +5, 0.04 eV at +4, 0.02 eV at +3, 0.02 eV at +2, 0.02 eV at +1, 0.01 eV at 0 and 0.02 eV at −1.", "At a charge of −1 the defect can capture a hole from the valence-band top, which frees 6.73 eV. The atoms then move, by 1.8 amu^½ Å in mass-weighted distance, and give 1.51 eV to phonons, so the emission peaks at 5.22 eV. Of that relaxation, 0.67 eV is the correction for the cell's size, mostly for the ions' polarisation beyond it. The motion and its forces are only those within the cell. By the forces that set off that motion, the phonons' mean energy is 67 meV, and so the Huang–Rhys factor is 22. That makes the band 0.75 eV wide at half its height in the cold, and 0.81 eV at 300 K. The two states' parabolas cross 4.5 eV up, which is the classical barrier to capture without light. Any error in HSE06's gap passes into these energies. Stiff modes rule the phonons' mean energy, so the Huang–Rhys factor is a lower bound. This hybrid's light, as it's calculated here, wasn't checked against measurement.", "At a charge of +7 and +5 at least one starting structure didn't settle, or moved atoms too far out for this cell, and is left out. At a charge of +5 the correction for the cell's size is 7.7 eV. It takes the charge as a point, and hasn't been tested here at so high a charge, so what rests on that state is less sure than usual.", "In the study in r²SCAN, the last hole at a charge of +5 and +4 is bound hardly more deeply, if at all, than one that traps itself in the perfect crystal, which gains 1.62 eV with its self-interaction avoided. So it may belong or pass to the host, and those charges may not be stable. HSE06 often makes so wide a gap too narrow, by a few tenths of an eV or, in the widest, by over 2 eV, so levels may lie further from one edge or both than is given, and one just inside the true gap may be missed."], "on DD-RSH-CAM": ["Our DFT code then relaxed the perfect cell and ten of the defect's structures in DD-RSH-CAM, on the same lattice. The perfect cell's atoms moved by up to 0.14 Å, which gained 0.98 eV, and the defect's structures were given the same moves beforehand. The valence-band top and the gap of 15.53 eV are DD-RSH-CAM's by our DFT code for the crystal's own cell, whose atoms were relaxed likewise, but on a k-mesh and with its symmetry kept. That widened the gap by 0.12 eV. DD-RSH-CAM's share of exact exchange falls from 100% at short range to 51% at long range, which is the inverse of the crystal's electronic permittivity, and is half way between at 0.3 Å.", "At each structure's end our DFT code searched for a lower electronic state, with the net spin free. The atoms were held in that search, so it can miss a state that is lower only once they have moved. For the states that count it found none more than 0.03 eV lower.", "At a charge of +5 the defect was also relaxed from the structure and spin that it has in HSE06, which gave the state that counts, whose gain on relaxing is from there. At a charge of +2 the defect was also relaxed from the structure and spin that it has in HSE06, which gave no clearly lower state that it holds tightly. At a charge of +1 the defect was also relaxed from the structure and spin that it has in HSE06, which gave no clearly lower state that it holds tightly.", "With r²SCAN, VASP also relaxed the states that are stable or nearly so in a larger supercell, of 152 atoms whose images lie 12.5 Å apart, and corrected them likewise. That changed their energies by +0.84 eV at +5, +0.22 eV at +4, +0.06 eV at +3, +0.13 eV at +2, +0.01 eV at +1, −0.10 eV at 0 and −0.12 eV at −1. DD-RSH-CAM wasn't run in that cell, and its energies at those charges are given the same changes. A still larger cell might move a level by up to as much again, either way. Any other charge takes the change of the nearest one that was repeated, or of that one's earlier structure where the larger cell chose another.", "As the Fermi level rises through the gap, the defect's charge goes from +5 to +4, then +3, then +1, then 0, then −1. (+5/+4) lies 3.79 eV above the valence-band top and 11.73 eV below the conduction-band bottom. (+4/+3) lies 4.15 eV above the valence-band top and 11.38 eV below the conduction-band bottom. (+3/+1) lies 6.35 eV above the valence-band top and 9.18 eV below the conduction-band bottom. It takes more than one electron at once (negative U), and there the charge +2 lies 0.39 eV higher. (+1/0) lies 7.43 eV above the valence-band top and 8.10 eV below the conduction-band bottom. (0/−1) lies 10.06 eV above the valence-band top and 5.46 eV below the conduction-band bottom.", "Counting from the valence-band top, the study from r²SCAN's energies, in HSE06's gap of 10.5 eV, has (+5/+4) at 0.41 eV; (+4/+3) at 1.13 eV; (+3/+1) at 3.10 eV; (+1/0) at 4.30 eV; (0/−1) at 6.80 eV. That puts (+5/+4) 10.11 eV, (+4/+3) 9.38 eV, (+3/+1) 7.42 eV, (+1/0) 6.21 eV and (0/−1) 3.72 eV below HSE06's conduction-band bottom.", "At a charge of −1, it has 2 Al at 2.24 Å, where F had 2 Al at 1.77 Å, and lies 1.0 Å off the site. At a charge of 0, with one unpaired electron and 78% of the atoms' spin on one Se, it has 2 Al at 2.31 Å and 6 F at 2.68 Å, where F had 2 Al at 1.77 Å and 4 F at 2.49 to 2.53 Å, and lies 0.9 Å off the site. At a charge of +1, it has 1 F at 1.90 Å, where F had 2 Al at 1.77 Å (of which 2 Al are now 2.46 Å away), and lies 1.2 Å off the site. At a charge of +3, it has 2 F at 1.75 Å, where F had 2 Al at 1.77 Å (of which 2 Al are now 2.87 to 4.03 Å away), and lies 1.5 Å off the site, and one Al atom has moved 2.1 Å away from the defect's site. At a charge of +4, with one unpaired electron and 76% of the atoms' spin on one Se, it has 2 F at 1.66 Å, where F had 2 Al at 1.77 Å (of which 2 Al are now 3.08 to 3.94 Å away), and lies 1.5 Å off the site, and one Al atom has moved 2.2 Å away from the defect's site.", "The defect's own relaxation in DD-RSH-CAM gained 0.70 eV at +5, 0.75 eV at +4, 0.57 eV at +3, 0.46 eV at +2, 0.40 eV at +1, 0.18 eV at 0 and 0.27 eV at −1.", "At a charge of −1 the defect can capture a hole from the valence-band top, which frees 10.06 eV. The atoms then move, by 1.7 amu^½ Å in mass-weighted distance, and give 1.52 eV to phonons, so the emission peaks at 8.54 eV. Of that relaxation, 0.68 eV is the correction for the cell's size, mostly for the ions' polarisation beyond it. The motion and its forces are only those within the cell. By the forces that set off that motion, the phonons' mean energy is 71 meV, and so the Huang–Rhys factor is 22. That makes the band 0.77 eV wide at half its height in the cold, and 0.82 eV at 300 K. The two states' parabolas cross 12.0 eV up, which is the classical barrier to capture without light. Any error in DD-RSH-CAM's gap passes into these energies. Stiff modes rule the phonons' mean energy, so the Huang–Rhys factor is a lower bound. This hybrid's light, as it's calculated here, wasn't checked against measurement.", "At a charge of +7 and +5 at least one starting structure didn't settle, or moved atoms too far out for this cell, and is left out. At a charge of +5 the correction for the cell's size is 7.7 eV. It takes the charge as a point, and hasn't been tested here at so high a charge, so what rests on that state is less sure than usual.", "In the study in r²SCAN, the last hole at a charge of +5 and +4 is bound hardly more deeply, if at all, than one that traps itself in the perfect crystal, which gains 1.62 eV with its self-interaction avoided. So it may belong or pass to the host, and those charges may not be stable. In our tests on seven alkali halides, DD-RSH-CAM's gap was within 0.45 eV of the measured one in five, and 0.8 and 1.3 eV too wide in the two fluorides. So this gap may be too wide, and levels may lie nearer one edge or both than is given."]}, "run_times": ["HSE06 single point, with a search for lower states, in our DFT code, 2 runs (64 atoms): 109 to 243 s each on 8 vCPUs (AMD EPYC).", "HSE06 relaxation, with a search for lower states, in our DFT code, 11 runs (64 atoms): 71 to 916 s each on 8 vCPUs (AMD EPYC, Intel Xeon).", "HSE06 band edges of the host in our DFT code (8 atoms): 6 s on 16 vCPUs (AMD EPYC).", "HSE06 relaxation of the host's own cell in our DFT code (8 atoms): 19 s on 8 vCPUs (AMD EPYC).", "HSE06 band edges of the host in our DFT code (8 atoms): 10 s on 8 vCPUs (AMD EPYC).", "DD-RSH-CAM single point, with a search for lower states, in our DFT code, 2 runs (64 atoms): 190 to 351 s each on 8 vCPUs (AMD EPYC).", "DD-RSH-CAM relaxation, with a search for lower states, in our DFT code, 12 runs (64 atoms): 182 to 2,448 s each on 8 vCPUs (AMD EPYC, Intel Xeon).", "DD-RSH-CAM band edges of the host in our DFT code (8 atoms): 11 s on 16 vCPUs (AMD EPYC).", "DD-RSH-CAM relaxation of the host's own cell in our DFT code (8 atoms): 32 s on 8 vCPUs (AMD EPYC).", "DD-RSH-CAM band edges of the host in our DFT code (8 atoms): 18 s on 8 vCPUs (AMD EPYC).", "HSE06 single point of a reference in our DFT code, 2 runs (2 to 3 atoms): 5 to 26 s each on 8 vCPUs (AMD EPYC).", "r²SCAN single point, with a search for lower states, in our DFT code, 7 runs (64 atoms): 21 to 83 s each on 8 vCPUs (AMD EPYC, Intel Xeon).", "r²SCAN single point of a reference in our DFT code, 2 runs (2 to 3 atoms): 5 to 14 s each on 8 vCPUs (AMD EPYC, Intel Xeon).", "G₀W₀ of the host in our DFT code (8 atoms): 5 s on 16 vCPUs (AMD EPYC).", "G₀W₀ of a doped supercell in our DFT code, 4 runs (64 atoms): 21 to 82 s each on 16 vCPUs (AMD EPYC)."]}